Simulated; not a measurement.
{"formula": "Sr2NI", "space_group": "P6_3/mmc", "property": "effective masses", "method": {"name": "r²SCAN+rVV10 without spin–orbit coupling or phonons, as the bare bands' conductivity masses, averaged over each edge's carriers at 300 K", "program": "The DFT code and BoltzTraP2 26.3.1", "known_error": "We have no test on bands as narrow as its holes', whose masses depend strongly on the functional, and whose real carriers often hop as small polarons, while in our tests the electrons' masses of 12 semiconductors were 8% off HSE06's."}, "notes": ["A carrier's mass is the harmonic mean over directions.", "The distance to the next band is the least at one k-point, among the states within 0.1 eV of the edge.", "The remaining notes are on the crystal's structure and ground state.", "The gap in r²SCAN+rVV10 is typically 20 to 30% too narrow, by our tests."], "caution": "Some of these results are doubtful; see the notes after them.", "structure": {"cell": {"a": 3.994, "c": 15.401}, "sites": [["Sr", "4f", "1/3", "2/3", 0.5851], ["N", "2a", 0, 0, 0], ["I", "2c", "1/3", "2/3", 0.25]], "relaxed_in": "r²SCAN+rVV10", "starting_structure": "a calculated one from the Open Quantum Materials Database"}, "values": {"electron_mass_mₑ": 0.65, "electron_masses_by_direction_mₑ": {"in the ab plane": 0.55, "along c": 0.97}, "electron_density_of_states_mass_mₑ": 1.6, "effective_density_of_conduction_states_at_300_K_per_cm3": 5e+19, "conduction_bottom_at": "M", "distance_to_the_next_conduction_band_eV": 0.15, "hole_mass_mₑ": 10, "hole_masses_by_direction_mₑ": {"in the ab plane": 7.8, "along c": 31}, "hole_density_of_states_mass_mₑ": 27, "effective_density_of_valence_states_at_300_K_per_cm3": 3.6e+21, "valence_top_at": "K", "distance_to_the_next_valence_band_eV": 0.0}, "ground_state": {"method": "r²SCAN+rVV10", "program": "dft", "energy_above_hull_meV_per_atom": 0, "magnetic_order": "none"}, "notes_on_the_results": {"notes": ["The valence band comes within 0.02 eV of its top at M too.", "HSE06 puts the conduction bottom at Γ, so the electrons' masses may differ from these."]}, "run_times": {"this_property": ["r²SCAN+rVV10 single point with band energies, 2 runs (8 atoms, 72 k-points): 13 s (bands at 32 k-points) and 20 s (bands at 62 k-points) on 4 vCPUs (Intel Xeon).", "r²SCAN+rVV10 single point with band energies, 4 runs (8 atoms, 72 k-points): from 6 s to 11 s (both of those: bands at 320 k-points) on 16 vCPUs, summing to 33 s.", "BoltzTraP2, band interpolation and Boltzmann transport (8 atoms, 8 bands, 343 irreducible k-points): 24 s on 4 vCPUs (AMD EPYC).", "Together these used 13 vCPU-minutes."]}}